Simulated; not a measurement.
{"formula": "InGaIrO6", "space_group": "P-31c", "property": "effective masses", "method": {"name": "r²SCAN without spin–orbit coupling or phonons, as the bare bands' conductivity masses, averaged over each edge's carriers at 300 K", "program": "The DFT code and BoltzTraP2 26.3.1", "known_error": "We have no test on magnets, whose masses depend strongly on the functional."}, "notes": ["A carrier's mass is the harmonic mean over directions.", "The distance to the next band is the least at one k-point, among the states within 0.1 eV of the edge.", "The masses are averaged over magnetic domains.", "Spin–orbit coupling on its heavy atoms can change the masses markedly.", "The moments are held in their order, which a real crystal may have lost at 300 K. Another order, even of nearly the same energy, can halve or double a heavy mass.", "The remaining notes are on the crystal's structure and ground state.", "The magnetic orders were compared without spin–orbit coupling, which is strong on Ir, and can change which is lowest.", "r²SCAN can choose the wrong magnetic order, or give one to a crystal that really has none."], "caution": "Some of these results are doubtful; see the notes after them.", "structure": {"cell": {"a": 5.084, "c": 9.082}, "sites": [["In", "2b", 0, 0, 0], ["Ga", "2c", "1/3", "2/3", 0.25], ["Ir", "2d", "2/3", "1/3", 0.25], ["O", "12i", 0.0061, 0.359, 0.6349]], "relaxed_in": "r²SCAN", "starting_structure": "a calculated one from the Alexandria database"}, "values": {"electron_mass_mₑ": 2.6, "electron_masses_by_direction_mₑ": {"in the ab plane": 2.1, "along c": 4.3}, "electron_density_of_states_mass_mₑ": 8.2, "effective_density_of_conduction_states_at_300_K_per_cm3": 5.9e+20, "distance_to_the_next_conduction_band_of_its_spin_eV": 0.0, "hole_mass_mₑ": 2.6, "hole_masses_by_direction_mₑ": {"in the ab plane": 2.9, "along c": 2.2}, "hole_density_of_states_mass_mₑ": 3.9, "effective_density_of_valence_states_at_300_K_per_cm3": 1.9e+20, "distance_to_the_next_valence_band_of_its_spin_eV": 0.04}, "ground_state": {"method": "r²SCAN", "program": "dft", "energy_above_hull_meV_per_atom": 49, "magnetic_order": "antiferromagnetic", "kind_of_order_is_decided_in_this_method": false}, "notes_on_the_results": {"notes": ["Two bands of one spin meet at the conduction bottom, to within 5 meV.", "The gap of these bands, 0.51 eV, is well under HSE06's, 1.64, but HSE06 can overstate the gaps of such compounds, so either may be the nearer.", "The real crystal may be a metal, without these band edges.", "The magnetic cell is twice as large as the crystal's primitive cell. That folds the bands, so the next band can be the same one, brought from another wavevector.", "The remaining notes are on the crystal's structure and ground state.", "The magnetic order is undecided, since the states that were compared may fill their orbitals differently.", "Without a U, the gap in r²SCAN of a compound with moments on an open d shell can be several times too narrow."]}, "run_times": {"this_property": ["r²SCAN single point with band energies, 6 runs (36 atoms, 90 k-points, spin-polarised): from 19 s (bands at 2 k-points) to 1.8 min (bands at 320 k-points) on 16 vCPUs (AMD EPYC), summing to 7.0 min.", "BoltzTraP2, band interpolation and Boltzmann transport (36 atoms, 20 bands, 544 irreducible k-points): 10 s on 4 vCPUs (Intel Xeon).", "Together these used 1.9 vCPU-hours."]}}